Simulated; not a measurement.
{"formula": "SnBr2", "space_group": "Pnma", "property": "barrier to an ion's migration", "of": {"ion": "Br", "charge": -1, "mechanism": "interstitial", "path": "the easiest"}, "method": {"name": "r²SCAN+rVV10 in a supercell, on paths from nudged elastic bands in the learned potential PET-MAD", "program": "The DFT code, with UPET 0.3.1 and ASE 3.30 for the paths", "known_error": "For insulators' own interstitials we have compared only four barriers with measurements, and plain r²SCAN was 0.2 to 0.4 eV too low for F in three fluorites, and 0.06 for Ag in AgBr."}, "notes": ["The barrier is the least energy, above the lowest form of one isolated interstitial, at which the hops that were found join into an endless path. The energy to make the interstitial, its binding to other defects, and zero-point motion are left out.", "The supercell has 48 atoms and repeats every 12.0 Å, with the crystal's lattice held. The interstitial is made by adding Br⁻, against a uniform background charge, so no polaron goes with it.", "The potential's own figures, the hops' lengths and the size corrections come from structures that the learned potential PET-MAD relaxed and DFT didn't. The potential was trained on r²SCAN, and has no notion of charge.", "Each energy has its own size correction, for the strain between the defect and its periodic copies, which the potential finds in a cell of 288 atoms.", "An element's sites are numbered in the order in which the structure lists them.", "The search follows a limited number of forms and hops, and can miss a lower path.", "Fixed settings of the search for hops, unless a run says otherwise: BFGS relaxes the defect's forms to 0.015 eV/Å or for 150 steps, whichever comes first. Each hop is first relaxed halfway along, in up to 5 of the roomiest ways past the atoms in between. Only hops that may bear on a barrier, and a few more, get a band, by one of those ways. Another way gets one only if its middle lies below that band's top, so a lower way can be missed. A band starts with 5 to 9 images between its ends, and has springs of 1 eV/Å² and the improved tangent. FIRE moves it to 0.3 eV/Å or for 25 steps, and then, with its top image climbing and looser limits for the others, to 0.04 eV/Å or for 80 steps. A band that passes a resting place is split there. A top image that hasn't settled is then moved on its own, by BFGS. A hop is given up if its ends relax to other places, if over 0.12 eV/Å is left on its top image, or if an atom jumps over 2.2 Å between images. In a larger cell BFGS relaxes each form and saddle to 0.01 eV/Å or for 110 steps, with a saddle kept from moving along its unstable mode, or along its band if none is found. It counts as lost there if its fastest atom's distance to one of its 4 nearest neighbours changes by over 0.3 Å. Any band still running 120 minutes into the search is stopped, and so is any relaxation at 180 minutes.", "Fixed settings of the denser bands in PET-MAD: up to 12 hops that still have no saddle, and may decide the easiest path or the barrier that was asked for, get such bands from two starts, and keep the lower. Those have 7 to 35 images between their ends, whatever number the run has set, and springs of 5 eV/Å². FIRE moves them whole for up to 250 steps, and only then do their top images climb, by BFGS. They are given up 220 minutes into the search, and in this potential the search's other two limits on time are 180 minutes longer than usual.", "Fixed settings of DFT's correction of a hop: it takes up to 10 quasi-Newton steps, which start from the potential's force constants and move no atom over 0.2 Å. They end once the next is predicted to change the energy by under 0.02 eV, or 0.06 after the last that is allowed, and that change is added. A saddle whose first forces reach 0.15 eV/Å (rms) is also tested by a step off it, if any step is left.", "The values leave out spin–orbit coupling.", "The remaining notes are on the crystal's structure and ground state.", "The gap of a halide in r²SCAN+rVV10 is typically 25 to 35% too narrow, by our tests."], "caution": "Some of these results are doubtful; see the notes after them.", "values": {"barrier_eV": 0.11, "path_crosses_the_crystal": "along b", "hops_calculated_in_DFT": [{"between": "form A and form A", "atoms_move_by_Å": [2.5, 2.49], "saddle_above_the_lowest_form_eV": 0.11}], "neighbours_of_the_ion_that_moves_farthest": {"at_the_limiting_saddle": "2 Sn at 2.68 to 2.89 Å and 6 Br at 3.16 to 3.60 Å", "nearest_other_atom_there": "Br at 3.85 Å", "nearest_Sn_there_had_they_not_moved": "2.83 Å", "nearest_Sn_when_it_is_on_its_lattice_site": "2 at 2.87 Å"}, "size_correction_in_the_barrier_eV": 0.05, "by_the_learned_potential_alone": {"barrier_eV": 0.19, "energies_along_the_limiting_hop_without_size_correction_eV": [0.0, 0.09, 0.13, 0.14, 0.14, 0.1, 0.0], "limiting_hop_bows_by_Å": 0.0}}, "structure": {"cell": {"a": 8.574, "b": 4.181, "c": 10.433}, "sites": [["Sn", "4c", 0.1246, 0.25, 0.1684], ["Br", "4c", 0.0118, 0.25, 0.6799], ["Br", "4c", 0.3334, 0.25, 0.4483]], "relaxed_in": "r²SCAN+rVV10", "starting_structure": "a calculated one from the Materials Project"}, "ground_state": {"method": "r²SCAN+rVV10", "program": "dft", "energy_above_hull_meV_per_atom": 0, "magnetic_order": "none"}, "notes_on_the_results": {"notes": ["As the potential relaxes it, without DFT, the interstitial can rest in several forms. Form A is at (0.42, 0.25, 0.06), with 2 Sn at 2.67 to 2.86 Å and 6 Br at 3.10 to 3.61 Å. Form B, which is 0.39 eV higher, is a pair of Br atoms 3.08 Å apart, in place of one on a site of Br1. Form C, which is 0.83 eV higher, is a pair of Br atoms 3.06 Å apart, in place of one on a site of Br1. Form D, which is 0.95 eV higher, is at (0.00, 0.00, 0.50), with 4 Sn at 3.80 to 3.98 Å, 2 Br at 2.57 Å and 4 more Br at 3.33 to 3.79 Å.", "For the interstitial, DFT's energy is that of a structure which the potential relaxed and DFT didn't, since DFT's forces on it were already small.", "On the potential's interstitial and saddle, r²SCAN+rVV10 found forces of 0.05 eV/Å (rms). Relaxing the saddle in r²SCAN+rVV10 moved atoms by up to 0.06 Å. That took 1 step for the saddle.", "Of 14 candidate hops, the potential has a finished band for 9. The search dropped 5 of the 14 beforehand, for lying over about 5 eV halfway or for sliding to another resting place. With no correction for the cell's size, it has the limiting hop's top at 0.14 eV. The lowest hops that this calculation left to the potential are one from form A to form B, in which 2 atoms move together, by 1.56 and 1.32 Å, with its top at 0.40 eV; one from form A to form C, in which 2 atoms move together, by 2.77 and 1.59 Å, at 0.58 eV; one from form B to form C, in which the interstitial only turns in place, 2 atoms moving by 1.42 and 0.84 Å, at 0.59 eV.", "Joining hops into one network in all three directions takes 0.59 eV without a size correction, by a calculation that rests partly on structures which only the potential relaxed.", "To the potential this lattice is squeezed, with a mean pressure of 0.7 GPa, which can shift its own values.", "In the supercell the potential has 0.14 eV for the saddle that limits its own easiest path, and on the same structures, with no atom moved, a second potential, PET-OMat, has 0.05 eV."]}, "run_times": {"this_property": ["The learned potential PET-MAD, relaxations and nudged elastic bands for an interstitial's hops, then single points of the smaller cell in PET-OMat (49 atoms, at least 9 paths, minima and saddles relaxed again with 289 atoms): 13 min on 16 vCPUs (Intel Xeon).", "The learned potential PET-MAD, finite-difference Hessian to precondition DFT's steps, 2 runs (49 atoms): 31 to 34 s each on 4 vCPUs (AMD EPYC).", "r²SCAN+rVV10 single point, 3 runs (49 atoms, 1 k-point, charged cell): 17 to 22 s each on 4 vCPUs (AMD EPYC), summing to 59 s.", "Together these used 3.5 vCPU-hours."]}}